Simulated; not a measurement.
{"formula": "CaAu6In", "space_group": "Amm2", "property": "relaxed structure and formation energy", "method": {"name": "r²SCAN", "program": "dft", "known_error": "On alloys and other crystals with few anions or none in our tests, it missed measured formation enthalpies by 0.05 eV per atom and volumes by 1.5% on average. Its competing phases and elements may have used any of our builds. Put on one zero, their energies agreed within 0.13 meV per atom in nine of ten, but about one magnetic run in fifty ended in another state."}, "notes": ["A learned potential took the relaxation's first steps, and DFT finished it. No distortion of lower symmetry was looked for, except any that an order of spins or orbitals brings, so the crystal may be unstable against one.", "The values with spin–orbit coupling rest on a further run, with no atom moved. All the others leave it out.", "The hull is built from a list of measured and predicted phases of these elements, in the same method. Most of those were relaxed by a learned potential and then loosely by DFT, which in a few left the potential's cell as it was.", "In our tests the cohesive energies of 22 transition metals missed by 0.4 eV per atom on average, and a compound carries its elements' errors in proportion.", "The states at the Fermi level are averaged over about 0.1 eV.", "A label such as Au1 counts that element's sites, in the structure's order.", "The formation energy is relative to fcc Ca, fcc Au and tetragonal In.", "Our list of phases has no other structure of this formula, so none was compared."], "values": {"formation_energy_eV_per_atom": -0.338, "energy_above_hull_meV_per_atom": 70, "cohesive_energy_eV_per_atom": 3.47, "band_gap_eV": 0.0, "states_at_fermi_level_per_eV_per_atom": 0.33, "unenhanced_sommerfeld_coefficient_mJ_per_K2_per_mol_of_atoms": 0.77, "density_g_per_cm3": 14.38, "volume_Å3_per_atom": 19.29, "magnetic_order": "none", "formation_energy_with_spin_orbit_eV_per_atom": -0.334, "band_gap_with_spin_orbit_eV": 0.0, "states_at_fermi_level_with_spin_orbit_per_eV_per_atom": 0.34, "dimensions_of_bonding": 3, "is_polar": true, "nearest_neighbours_Å": {"Au–Au": 2.87, "Au–In": 2.9, "Ca–Au": 2.92}, "neighbours": {"Ca": "12 Au at 2.92 to 3.40 Å", "Au1": "8 Au (2 at 2.89, 4 at 2.94 and 2 at 3.06 Å), 2 In at 2.91 Å and 2 Ca at 3.40 Å [anticuboctahedron]", "Au2": "8 Au (4 at 2.89, 2 at 2.96 and 2 at 2.97 Å), 2 Ca at 2.98 Å and 2 In at 3.38 Å [anticuboctahedron]", "Au3": "7 Au at 2.87 to 3.06 Å, 2 Ca at 2.92 and 3.03 Å and 2 In at 3.08 Å", "Au4": "2 In at 2.90 and 3.04 Å, 7 Au at 2.91 to 2.97 Å and 2 Ca at 3.07 Å", "In": "12 Au at 2.90 to 3.38 Å"}, "shortest_distances_of_other_pairs_Å": {"Ca–In": 3.56}, "lowest_mixture_of_other_formulas": [{"formula": "CaAu6", "space_group": "C2/c", "share_of_atoms": 0.438, "formation_energy_eV_per_atom": -0.388, "structure_is_from": "OQMD"}, {"formula": "CaAu5In", "space_group": "I-4m2", "share_of_atoms": 0.438, "formation_energy_eV_per_atom": -0.465, "structure_is_by_analogy": true}, {"formula": "AuIn", "space_group": "Cmcm", "share_of_atoms": 0.125, "formation_energy_eV_per_atom": -0.28, "structure_is_from": "our own calculations"}], "energy_above_that_mixture_meV_per_atom": 70}, "structure": {"cell": {"a": 4.729, "b": 6.715, "c": 9.722}, "sites": [["Ca", "2a", 0, 0, 0], ["Au", "2a", 0, 0, 0.4476], ["Au", "2b", 0.5, 0, 0.8126], ["Au", "4d", 0, 0.2136, 0.7257], ["Au", "4e", 0.5, 0.2169, 0.5478], ["In", "2b", 0.5, 0, 0.2735]], "relaxed_in": "r²SCAN", "before_relaxation": {"source": "a calculated one from the Alexandria database", "space_group": "Amm2", "cell": {"a": 4.827, "b": 6.721, "c": 9.772}, "sites": [["Ca", "2a", 0, 0, 0], ["Au", "2a", 0, 0, 0.4568], ["Au", "2b", 0.5, 0, 0.8139], ["Au", "4d", 0, 0.2182, 0.7286], ["Au", "4e", 0.5, 0.2203, 0.5509], ["In", "2b", 0.5, 0, 0.2803]]}}, "notes_on_the_results": {"notes": ["No lower state came from starting with parallel spins."]}, "run_times": {"relaxation_and_ground_state": ["The learned potential PET-MAD, first guess at the structure, which DFT may not use (8 atoms): 12 s on 4 vCPUs (Intel Xeon).", "r²SCAN single point, 5 runs (8 atoms): from 16 s (216 k-points, light settings) to 46 s (648 k-points) on 4 vCPUs (Intel Xeon), summing to 2.6 min.", "r²SCAN relaxation, 2 runs (8 atoms): 9 s (240 k-points, 6 steps) and 11 s (648 k-points, 5 steps) on 16 vCPUs (AMD EPYC).", "r²SCAN single point with band energies (8 atoms, 288 k-points, bands at 250 k-points): 23 s on 16 vCPUs (AMD EPYC).", "r²SCAN single point with density of states (8 atoms, 126 k-points, 1,008-point k-mesh for the density of states): 72 s on 4 vCPUs (Intel Xeon).", "r²SCAN+SOC single point with density of states (8 atoms, 126 k-points, 1,008-point k-mesh for the density of states): 27 s on 16 vCPUs (AMD EPYC).", "Together these used 35 vCPU-minutes."]}}